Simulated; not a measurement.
{"formula": "Sr3ZnIn3", "space_group": "C2/m", "property": "orbital make-up of the electronic states", "method": {"name": "r²SCAN, with Löwdin's projections of the states", "program": "our DFT code", "known_error": "In our tests on 61 crystals, our DFT code and VASP agreed within 0.05 eV on a centre and 1 point on a share nine times in ten, but another choice of orbitals often changes a share by 10 to 60% of itself, and typically moves a centre by 0.1 eV, or by 0.3 for an early metal's d and 0.7 for a metal's p."}, "notes": ["Our DFT code projects the states on free atoms' orbitals, made orthogonal by Löwdin's method, and our own script averages over energy, so counts and shares are approximate.", "A shell's centre is the mean energy of the middle 80% of its filled states, over all its element's atoms, and its marks are the means around their 10% and 90% points. Its count includes its share of the bonds, so a formally empty shell has one too.", "In our tests against measurement (in arXiv:1505.05245 and arXiv:2007.11150), r²SCAN put the d states of Zn and Cd 1.6 to 3.2 eV too high.", "Energies are from the Fermi level, and states are counted down to −17 eV. A shell may have gaps between its marks, so its centre is a mean and needn't be a level. Weight in a distant band can pull a mark far out, and the centre too.", "Densities of states are of both spins, and are converged to about 5%, except beside narrow peaks and in dips. Those at the Fermi level are averaged over about 0.1 eV, so beside a steep edge they take in its tail.", "The rest of the states lies in shells that aren't named, such as most elements' outer s, or in no orbital, as between the atoms. Most metals' empty p shells aren't projected on, so their neighbours' counts and shares take in part of that weight.", "The empty d shell of Sr is projected on for the shares, and not for the counts.", "The d shell of Sr is wide enough to take in part of the neighbours' states, so its weight at the Fermi level can be too high.", "These states are calculated without spin–orbit coupling, which would split In 5p."], "values": {"filled_shells": {"Zn 3d": {"electrons_per_atom": 10.0, "centre_eV": -7.19, "lower_mark_eV": -7.3, "upper_mark_eV": -7.1}, "In 5s": {"electrons_per_atom": 1.5, "centre_eV": -5.23, "lower_mark_eV": -7.0, "upper_mark_eV": -2.3}, "In 5p": {"electrons_per_atom": 3.0, "centre_eV": -1.4, "lower_mark_eV": -4.5, "upper_mark_eV": -0.2}}, "states_at_the_fermi_level_per_eV_per_atom": 0.73, "mean_states_per_eV_per_atom_in_ranges_from_the_fermi_level": {"−1.5 to 0 eV": 0.67, "−0.3 to 0 eV": 0.7, "0 to 0.3 eV": 0.65, "0 to 1.5 eV": 0.54}, "shares_at_the_fermi_level_percent": {"In 5p": 56, "Sr 4d": 36, "In 5s": 2, "the rest": 6}, "states_at_the_fermi_level_per_eV_per_atom_of_its_element": {"Sr 4d": 0.61, "Zn 3d": 0.01, "In 5s": 0.03, "In 5p": 0.95}}, "structure": {"cell": {"a": 12.134, "b": 4.793, "c": 16.486, "beta": 110.54}, "sites": [["Sr", "4i", 0.0392, 0, 0.3896], ["Sr", "4i", 0.1053, 0, 0.9204], ["Sr", "4i", 0.251, 0, 0.2331], ["Zn", "4i", 0.255, 0, 0.6057], ["In", "4i", 0.3559, 0, 0.4567], ["In", "4i", 0.3915, 0, 0.9216], ["In", "4i", 0.456, 0, 0.7603]], "relaxed_in": "r²SCAN", "starting_structure": "a calculated one from the Alexandria database"}, "ground_state": {"method": "r²SCAN", "program": "our DFT code", "energy_above_hull_meV_per_atom": 28, "magnetic_order": "none"}, "notes_on_the_results": {"notes": ["Within 1.5 eV of the Fermi level the density of states, per eV and atom and averaged over about 0.1 eV, is highest (0.79) at −0.35 eV. It stays above half of that from −1.63 to +0.38 eV, which reaches beyond those 1.5 eV. Within 1.5 eV of the Fermi level it is lowest (0.26) at +0.70 eV."]}, "run_times": {"this_property": ["Our DFT code, r²SCAN single point with density of states, 2 runs (14 atoms, 8×8×8 k-mesh, 15×15×15 k-mesh for the density of states): 4.7 to 5.0 min each on 16 vCPUs (AMD EPYC).", "Of these, the runs added for the analysis of the shells (methods run: r²SCAN) used 76 vCPU-minutes.", "Of these, the runs added for the analysis of the Fermi level (methods run: r²SCAN) used 80 vCPU-minutes.", "A calculation may also rest on runs that weren't added for it."]}}